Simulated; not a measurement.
{"formula": "InAsO4", "space_group": "Cmcm", "property": "effective masses", "method": {"name": "r²SCAN without spin–orbit coupling or phonons, as the bare bands' conductivity masses, averaged over each edge's carriers at 300 K", "program": "The DFT code and BoltzTraP2 26.3.1", "known_error": "In our tests against HSE06 with spin–orbit coupling, r²SCAN's mean masses were 8% off for the electrons of 12 semiconductors and 13% off for the holes of nine, which were mostly too light."}, "notes": ["A carrier's mass is the harmonic mean over directions.", "The distance to the next band is the least at one k-point, among the states within 0.1 eV of the edge.", "Coordinates of k are in the reciprocal axes of the conventional cell.", "The remaining notes are on the crystal's structure and ground state.", "The gap of an oxide of Zn, Cd, In or tetravalent Sn in r²SCAN is often half the real one."], "structure": {"cell": {"a": 5.587, "b": 8.2, "c": 6.863}, "sites": [["In", "4a", 0, 0, 0], ["As", "4c", 0, 0.3547, 0.25], ["O", "8f", 0, 0.2525, 0.0405], ["O", "8g", 0.2495, 0.9763, 0.25]], "relaxed_in": "r²SCAN", "starting_structure": "a calculated one, made by putting other elements into a structure from the Materials Project or the Crystallography Open Database and relaxing it with the learned potential PET-OMat"}, "values": {"electron_mass_mₑ": 0.31, "electron_masses_by_direction_mₑ": {"along a": 0.28, "along b": 0.31, "along c": 0.35}, "electron_density_of_states_mass_mₑ": 0.31, "effective_density_of_conduction_states_at_300_K_per_cm3": 4.3e+18, "conduction_bottom_at": "Γ", "distance_to_the_next_conduction_band_eV": 3.13, "hole_mass_mₑ": 1.9, "hole_masses_by_direction_mₑ": {"along a": 0.99, "along c": 3.0, "along b": 4.7}, "hole_density_of_states_mass_mₑ": 2.2, "effective_density_of_valence_states_at_300_K_per_cm3": 8.5e+19, "valence_top_at": "zone-boundary point k = (0, 1, 0)", "distance_to_the_next_valence_band_eV": 0.26}, "ground_state": {"method": "r²SCAN", "program": "dft", "energy_above_hull_meV_per_atom": 0, "magnetic_order": "none"}, "run_times": {"this_property": ["r²SCAN single point with band energies, 2 runs (12 atoms, 60 k-points): 10 s (bands at 79 k-points) and 13 s (bands at 69 k-points) on 4 vCPUs (AMD EPYC).", "r²SCAN single point with band energies, 4 runs (12 atoms, 60 k-points): from 9 s to 14 s (both of those: bands at 320 k-points) on 16 vCPUs (AMD EPYC), summing to 46 s.", "BoltzTraP2, band interpolation and Boltzmann transport (12 atoms, 3 bands, 579 irreducible k-points): 24 s on 4 vCPUs (Intel Xeon).", "Together these used 15 vCPU-minutes."]}}